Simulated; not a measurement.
{"material": "amorphous Zr₀.₇La₀.₃O₁.₈₅ on GaN", "family": "amorphous insulators on GaN and silicon carbide", "design": {"channel": "GaN", "host": "Zr", "guest": "La", "share": 0.3, "nitrogen": 0}, "what": "one cell of amorphous Zr₀.₇La₀.₃O₁.₈₅", "formula": "La10Zr24O63", "method": "Quenched from the melt with the learned potential PET-MAD, which also gave the vibrations, and relaxed with its cell in r²SCAN (our DFT code). The gap with vibrations is from one snapshot, so its difference from the gap at rest is noisy. A gap is at Γ. It passes over one filled level for every 20 anions, and up to as many empty ones that are spread over fewer than ten atoms. The optical permittivity is from r²SCAN in VASP.", "check_against_measurements": {"summary": "Barriers for holes were compared with 18 photoemission values from three groups, mostly of simple oxides on GaN. A change of insulator within one group's values was 0.63 eV off, against 1.03 eV for predicting no change, but among the metal oxides alone it was hardly better than predicting no change. Barriers for electrons failed the same check (1.6 eV off, no better than no change), and oxynitrides, the interface's own dipole and the other properties are unchecked.", "properties": {"barrier for holes": {"bar": "missed, with an error in a change of 0.63 eV, where 0.5 was allowed and predicting no change gives 1.03", "least_change_taken_as_resolved": "0.65 eV"}}, "failed": {"barrier for electrons": "an error in a change of 1.63 eV, against a bar of 0.50 and 1.60 for predicting no change"}}, "known_limit": "Against 12 measured cases on GaN and SiC, ten of this method's conduction edges were within about 0.8 eV, as often high as low. MgO's was about 3 eV too low, and that of an oxide of Al and Ti 1.5 eV too high. So a change in the barrier for electrons between insulators was no better than predicting none.", "caveats": ["By our own rule, a cell is partly crystallised if its cations' strongest Bragg peak is over half a perfect crystal's. Glassy ones have 0.15 to 0.4 of it, and some lie between.", "The hybrid's gaps of these glasses can miss those of real films by about 2 eV either way. Silica's is 9.9 eV against a measured 8.9 (Afanas'ev and Stesmans, 2000), and MgO's barriers on GaN are 2.3 eV for holes and 0.1 for electrons, against a measured 1.2 and 2.8 (Supardan and colleagues, 2019)."], "quench_ps": 13.8, "partly_crystallised": false, "density_g_cm3": 5.249, "optical_permittivity_zz": 4.107, "gap_ev": {"r2scan": 4.378, "hse06": 5.45, "dielectric_dependent_pbe0": 6.151, "dielectric_dependent_pbe0_with_vibrations": 5.865}, "cations": {"La": {"anions_around": 7.0, "median_bond_angstrom": 2.482}, "Zr": {"anions_around": 5.875, "median_bond_angstrom": 2.088}}, "largest_force_left_ev_angstrom": 0.051, "structure_from_learned_potential": {"lattice_angstrom": [[11.317, 0.0, 0.0], [0.0, 11.317, 0.0], [0.0, 0.0, 11.317]], "sites_fractional": [["O", 0.0979, 0.7384, 0.3366], ["Zr", 0.353, 0.5039, 0.1672], ["O", 0.595, 0.3119, 0.002], ["O", 0.2393, 0.2877, 0.723], ["Zr", 0.3573, 0.9021, 0.2596], ["Zr", 0.2931, 0.993, 0.9955], ["O", 0.7864, 0.3818, 0.1302], ["Zr", 0.265, 0.9403, 0.5059], ["O", 0.5939, 0.195, 0.4506], ["O", 0.3601, 0.3902, 0.0016], ["La", 0.9981, 0.7729, 0.6664], ["O", 0.678, 0.688, 0.3189], ["O", 0.5512, 0.5569, 0.9058], ["O", 0.986, 0.7796, 0.0929], ["O", 0.0914, 0.3054, 0.2352], ["La", 0.511, 0.7426, 0.0345], ["Zr", 0.2953, 0.8243, 0.7587], ["Zr", 0.456, 0.22, 0.3567], ["O", 0.4151, 0.1206, 0.9102], ["Zr", 0.6276, 0.0139, 0.1586], ["O", 0.9588, 0.5046, 0.2995], ["O", 0.4424, 0.4271, 0.7228], ["O", 0.53, 0.165, 0.196], ["La", 0.8695, 0.1506, 0.629], ["O", 0.3227, 0.5628, 0.339], ["O", 0.1105, 0.0195, 0.0155], ["O", 0.1923, 0.8122, 0.6002], ["O", 0.5051, 0.1519, 0.6954], ["O", 0.224, 0.0199, 0.8188], ["Zr", 0.8512, 0.5484, 0.8537], ["O", 0.9812, 0.5003, 0.9885], ["O", 0.1304, 0.48, 0.4834], ["La", 0.1296, 0.2555, 0.4465], ["O", 0.1389, 0.7962, 0.8359], ["O", 0.0095, 0.2004, 0.8184], ["O", 0.8668, 0.6997, 0.5228], ["O", 0.4404, 0.7483, 0.2241], ["O", 0.4505, 0.9605, 0.1161], ["O", 0.2327, 0.8649, 0.1294], ["Zr", 0.7688, 0.2286, 0.008], ["Zr", 0.3739, 0.5083, 0.8637], ["La", 0.8838, 0.4771, 0.538], ["La", 0.3334, 0.4847, 0.5557], ["O", 0.5103, 0.5815, 0.5214], ["O", 0.7557, 0.628, 0.0017], ["O", 0.7283, 0.1703, 0.8064], ["Zr", 0.8473, 0.0587, 0.3334], ["O", 0.9561, 0.2457, 0.0488], ["Zr", 0.1273, 0.5702, 0.331], ["Zr", 0.0315, 0.0282, 0.8512], ["O", 0.8853, 0.968, 0.9335], ["O", 0.9841, 0.9716, 0.6923], ["O", 0.2183, 0.1004, 0.569], ["O", 0.6153, 0.7947, 0.5113], ["O", 0.7357, 0.5514, 0.713], ["O", 0.7711, 0.3299, 0.5978], ["O", 0.3353, 0.6212, 0.0152], ["Zr", 0.654, 0.4824, 0.045], ["La", 0.5728, 0.0028, 0.5248], ["O", 0.9284, 0.1786, 0.4299], ["O", 0.2765, 0.1444, 0.1062], ["O", 0.3896, 0.8658, 0.9078], ["La", 0.1292, 0.6501, 0.9844], ["O", 0.6671, 0.9557, 0.3203], ["O", 0.7911, 0.9881, 0.5013], ["O", 0.3365, 0.3052, 0.4614], ["O", 0.894, 0.728, 0.8454], ["La", 0.6329, 0.3534, 0.7369], ["Zr", 0.9648, 0.4147, 0.1463], ["O", 0.1626, 0.5249, 0.1595], ["O", 0.3819, 0.6702, 0.7456], ["O", 0.0168, 0.0555, 0.241], ["O", 0.0173, 0.3136, 0.6095], ["O", 0.3953, 0.8292, 0.4288], ["Zr", 0.5142, 0.691, 0.3845], ["O", 0.7755, 0.3903, 0.8988], ["Zr", 0.0654, 0.873, 0.2296], ["O", 0.1966, 0.9503, 0.341], ["Zr", 0.5877, 0.0584, 0.8302], ["O", 0.1956, 0.5007, 0.83], ["O", 0.9772, 0.5129, 0.7286], ["O", 0.403, 0.0497, 0.3821], ["O", 0.7772, 0.1237, 0.177], ["Zr", 0.8411, 0.8107, 0.997], ["Zr", 0.3239, 0.1337, 0.7166], ["Zr", 0.7727, 0.8007, 0.4133], ["Zr", 0.092, 0.1627, 0.129], ["O", 0.5315, 0.5432, 0.154], ["La", 0.5913, 0.6929, 0.6905], ["O", 0.3937, 0.339, 0.2192], ["O", 0.8985, 0.8826, 0.3095], ["O", 0.62, 0.9107, 0.749], ["O", 0.3813, 0.9523, 0.6511], ["Zr", 0.4348, 0.2396, 0.0623], ["O", 0.6848, 0.8606, 0.0701], ["Zr", 0.084, 0.3608, 0.7658], ["O", 0.6489, 0.0886, 0.995]]}, "structure_after_r2scan": {"lattice_angstrom": [[11.346, 0.019, -0.094], [0.019, 11.135, -0.131], [-0.094, -0.131, 11.487]], "sites_fractional": [["O", 0.1102, 0.7412, 0.3457], ["Zr", 0.3523, 0.5151, 0.164], ["O", 0.5941, 0.3137, 0.9979], ["O", 0.244, 0.287, 0.7272], ["Zr", 0.3552, 0.9075, 0.2587], ["Zr", 0.2945, 0.9948, 0.9967], ["O", 0.7881, 0.3866, 0.1242], ["Zr", 0.2576, 0.9244, 0.5082], ["O", 0.5878, 0.2094, 0.4523], ["O", 0.3567, 0.3936, 0.9989], ["La", 0.9971, 0.7564, 0.6724], ["O", 0.6754, 0.6881, 0.3248], ["O", 0.546, 0.5637, 0.9066], ["O", 0.9834, 0.7823, 0.1003], ["O", 0.091, 0.307, 0.2351], ["La", 0.5125, 0.7472, 0.0352], ["Zr", 0.2922, 0.8247, 0.7613], ["Zr", 0.4558, 0.2317, 0.3495], ["O", 0.419, 0.1188, 0.9128], ["Zr", 0.6287, 0.0202, 0.1596], ["O", 0.9588, 0.5089, 0.2972], ["O", 0.4437, 0.4278, 0.7219], ["O", 0.5342, 0.1764, 0.1922], ["La", 0.8768, 0.1451, 0.6303], ["O", 0.3213, 0.5658, 0.3374], ["O", 0.1141, 0.022, 0.01], ["O", 0.188, 0.7987, 0.6036], ["O", 0.506, 0.1425, 0.6964], ["O", 0.2281, 0.0202, 0.8182], ["Zr", 0.8506, 0.5445, 0.8526], ["O", 0.9829, 0.4974, 0.9847], ["O", 0.127, 0.4793, 0.4812], ["La", 0.133, 0.2445, 0.4425], ["O", 0.135, 0.8086, 0.8391], ["O", 0.0153, 0.1936, 0.8153], ["O", 0.864, 0.6927, 0.5242], ["O", 0.4363, 0.7477, 0.2249], ["O", 0.45, 0.9621, 0.1177], ["O", 0.2276, 0.8711, 0.1336], ["Zr", 0.7712, 0.2303, 0.0061], ["Zr", 0.3716, 0.5084, 0.8628], ["La", 0.893, 0.4669, 0.5284], ["La", 0.3305, 0.4875, 0.5584], ["O", 0.5048, 0.5822, 0.5181], ["O", 0.7556, 0.6306, 0.9964], ["O", 0.7289, 0.1616, 0.8005], ["Zr", 0.8466, 0.0585, 0.3332], ["O", 0.9565, 0.2459, 0.0475], ["Zr", 0.13, 0.5683, 0.3309], ["Zr", 0.0345, 0.0163, 0.8487], ["O", 0.8886, 0.9665, 0.9326], ["O", 0.9812, 0.9601, 0.6903], ["O", 0.2223, 0.0934, 0.5689], ["O", 0.6123, 0.8002, 0.5128], ["O", 0.7298, 0.5528, 0.7194], ["O", 0.7779, 0.327, 0.5975], ["O", 0.331, 0.6259, 0.0131], ["Zr", 0.653, 0.485, 0.0403], ["La", 0.567, 0.0128, 0.5143], ["O", 0.9297, 0.1787, 0.4307], ["O", 0.277, 0.1502, 0.1046], ["O", 0.3853, 0.8611, 0.9109], ["La", 0.1254, 0.655, 0.9839], ["O", 0.6703, 0.9589, 0.3173], ["O", 0.7845, 0.9921, 0.5025], ["O", 0.3327, 0.3073, 0.4566], ["O", 0.9093, 0.721, 0.8557], ["La", 0.6345, 0.3479, 0.7283], ["Zr", 0.9677, 0.4189, 0.1434], ["O", 0.1596, 0.5293, 0.1578], ["O", 0.3747, 0.6659, 0.7435], ["O", 0.0123, 0.0539, 0.2354], ["O", 0.0272, 0.3072, 0.6081], ["O", 0.3933, 0.8352, 0.4269], ["Zr", 0.512, 0.6923, 0.3848], ["O", 0.7733, 0.3863, 0.8961], ["Zr", 0.0648, 0.8722, 0.239], ["O", 0.1969, 0.9624, 0.3457], ["Zr", 0.5906, 0.0526, 0.8344], ["O", 0.1931, 0.5051, 0.8277], ["O", 0.974, 0.5084, 0.7258], ["O", 0.4116, 0.0579, 0.3673], ["O", 0.7788, 0.1265, 0.1807], ["Zr", 0.841, 0.8112, 0.9994], ["Zr", 0.3254, 0.1298, 0.7172], ["Zr", 0.7713, 0.8014, 0.4212], ["Zr", 0.0908, 0.1612, 0.1274], ["O", 0.5327, 0.5461, 0.1489], ["La", 0.5836, 0.6915, 0.6923], ["O", 0.3919, 0.3488, 0.215], ["O", 0.9036, 0.8809, 0.3252], ["O", 0.6197, 0.8889, 0.7802], ["O", 0.3787, 0.9418, 0.6505], ["Zr", 0.4341, 0.2452, 0.0604], ["O", 0.688, 0.8637, 0.0742], ["Zr", 0.0863, 0.3574, 0.766], ["O", 0.654, 0.0889, 0.9959]]}, "run_times": ["r²SCAN and HSE06 on the channel's crystal in our DFT code (4 atoms): 11 s on 16 vCPUs (Intel Xeon).", "melt, quench and vibrations of the glass with PET-MAD, 6 runs (97 atoms): 1,274 to 2,112 s each on 4 vCPUs (AMD EPYC, Intel Xeon).", "r²SCAN relaxation of the glass in our DFT code, 6 runs (97 atoms): 145 to 419 s each on 16 vCPUs (AMD EPYC).", "levels of the glass in our DFT code, once with HSE06 and twice with dielectric-dependent PBE0, 6 runs (97 atoms): 240 to 477 s each on 16 vCPUs (AMD EPYC, Intel Xeon).", "melt and quench of the insulator on the channel with PET-MAD, 10 runs (274 atoms): 848 to 3,714 s each on 16 vCPUs (AMD EPYC).", "r²SCAN relaxation of the stack in our DFT code, 10 runs (364 atoms): 398 to 712 s each on 16 vCPUs (Intel Xeon)."]}